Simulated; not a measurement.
{"formula": "TaFeGa", "space_group": "Imma", "property": "magnetic moments under pressure", "method": {"name": "r²SCAN, from cells of slightly less and more volume with the shape and atoms relaxed, at 0 K", "program": "dft", "known_error": "In our tests of r²SCAN on three strongly magnetic metals, the net moment's fall with pressure was within 12% of the measured one in two of them, but three times too small in YFe₂, and in 29 crystals whose d ln m/d ln V was 1 or more, another meta-GGA found no magnetic order in half, and typically differed by a factor of two in the rest."}, "notes": ["The values leave out spin–orbit coupling.", "The remaining notes are on the crystal's structure and ground state.", "r²SCAN puts the magnetic metals Cr, Fe and Co too low in energy beside many of their compounds, so one that has been made can seem unstable, most of all where that element is among its competing phases.", "r²SCAN can give a metal moments that are too large, or that the real one lacks, and can choose the wrong order."], "caution": "The crystal's structure or ground state is in some doubt; see the notes after the results.", "structure": {"cell": {"a": 4.873, "b": 5.005, "c": 6.984}, "sites": [["Ta", "4e", 0, 0.25, 0.625], ["Fe", "4c", 0.25, 0.25, 0.25], ["Ga", "4a", 0, 0, 0]], "relaxed_in": "r²SCAN", "starting_structure": "a calculated one from the Alexandria database"}, "values": {"log_moment_slope_with_log_volume": 1.29, "hydrostatic_bulk_modulus_GPa": 188}, "ground_state": {"method": "r²SCAN", "program": "dft", "energy_above_hull_meV_per_atom": 4, "magnetic_order": "ferromagnetic", "kind_of_order_is_decided_in_this_method": false}, "notes_on_the_results": {"notes": ["With 2% less and more volume (steps of 0.02 in ln V), and the shape and atoms relaxed, in the same magnetic order, the pressure changes by +3.95 and −3.57 GPa, which is a bulk modulus of 188 GPa. Each 1% of volume changes a by 0.31%, b by 0.34% and c by 0.35%.", "The integral of the spin density's size, which is 0.91 μB per atom, changes by −2.43% when squeezed and by +2.73% when stretched, so d ln m/d ln V is 1.29. The net moment changes by −0.035 and +0.043 μB per formula unit.", "The remaining notes are on the crystal's structure and ground state.", "The magnetic order is undecided, since the lowest states are too close to rank with confidence."]}, "run_times": {"this_property": ["r²SCAN relaxation in a fixed cell, 6 runs (6 atoms, 10×10×10 k-mesh, spin-polarised): from 8 s (1 step) to 28 s (3 steps) on 16 vCPUs, summing to 97 s."]}}